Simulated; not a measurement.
{"formula": "ScFePH", "space_group": "P4/nmm", "property": "relaxed structure and formation energy", "method": {"name": "r²SCAN", "program": "dft", "known_error": "On magnetic metals in our tests, it missed measured formation enthalpies by 0.08 eV per atom and volumes by 2% on average. Its competing phases and elements may have used any of our builds. Put on one zero, their energies agreed within 0.13 meV per atom in nine of ten, but about one magnetic run in fifty ended in another state."}, "notes": ["A learned potential took the relaxation's first steps, and DFT finished it. No distortion of lower symmetry was looked for, except any that an order of spins or orbitals brings, so the crystal may be unstable against one.", "The hull is built from a list of measured and predicted phases of these elements, in the same method. Most of those were relaxed by a learned potential and then loosely by DFT, which in a few left the potential's cell as it was.", "In our tests the cohesive energies of 22 transition metals missed by 0.4 eV per atom on average, and a compound carries its elements' errors in proportion.", "The states at the Fermi level are averaged over about 0.1 eV.", "The formation energy leaves out zero-point energy, which matters with so much hydrogen.", "Our list of phases has no other structure of this formula, so none was compared.", "In square sheets of Fe in tetrahedra, r²SCAN gives moments that are too large, and often a gap. Real crystals with such sheets are mostly metals, with smaller moments or, as in FeSe and LiFeAs, no magnetic order.", "r²SCAN can give a metal moments that are too large, or that the real one lacks, and can choose the wrong order."], "caution": "Some of these results are doubtful; see the notes after them.", "values": {"formation_energy_eV_per_atom": -0.858, "energy_above_hull_meV_per_atom": 0, "cohesive_energy_eV_per_atom": 4.46, "band_gap_eV": 0.0, "states_at_fermi_level_per_eV_per_atom": 0.17, "unenhanced_sommerfeld_coefficient_mJ_per_K2_per_mol_of_atoms": 0.4, "density_g_per_cm3": 4.57, "volume_Å3_per_atom": 12.06, "magnetic_order": "antiferromagnetic", "kind_of_order_is_decided_in_this_method": false, "net_moment_μB_per_formula_unit": 0.0, "dimensions_of_bonding": 3, "is_polar": false, "nearest_neighbours_Å": {"Sc–H": 2.15, "Fe–P": 2.37}, "neighbours": {"Sc": "4 H at 2.15 Å, 4 P at 2.71 Å, 4 Fe at 3.16 Å and 8 Sc (4 at 3.50 and 4 at 3.54 Å) [1 more P at 3.49 Å]", "Fe": "4 P at 2.37 Å, 4 Fe at 2.50 Å and 4 Sc at 3.16 Å [FeP₄ tetrahedron, angles 96 to 116°]", "P": "4 Fe at 2.37 Å and 4 Sc at 2.71 Å", "H": "4 Sc at 2.15 Å"}, "lowest_mixture_of_other_formulas": [{"formula": "Fe3P", "space_group": "I-4", "share_of_atoms": 0.333, "formation_energy_eV_per_atom": -0.264, "structure_is_from": "the Materials Project"}, {"formula": "ScH3", "space_group": "P6_3cm", "share_of_atoms": 0.333, "formation_energy_eV_per_atom": -0.602, "structure_is_by_analogy": true}, {"formula": "ScP", "space_group": "Fm-3m", "share_of_atoms": 0.333, "formation_energy_eV_per_atom": -1.693, "structure_is_from": "the Materials Project"}], "energy_above_that_mixture_meV_per_atom": -5}, "structure": {"origin_choice": 2, "cell": {"a": 3.541, "c": 7.696}, "sites": [["Sc", "2c", 0.25, 0.25, 0.3407], ["Fe", "2a", 0.75, 0.25, 0], ["P", "2c", 0.25, 0.25, 0.7944], ["H", "2b", 0.75, 0.25, 0.5]], "relaxed_in": "r²SCAN", "before_relaxation": {"source": "a calculated one from the Alexandria database", "space_group": "P4/nmm", "origin_choice": 2, "cell": {"a": 3.676, "c": 6.769}, "sites": [["Sc", "2c", 0.25, 0.25, 0.3385], ["Fe", "2a", 0.75, 0.25, 0], ["P", "2c", 0.25, 0.25, 0.8241], ["H", "2b", 0.75, 0.25, 0.5]]}}, "notes_on_the_results": {"notes": ["Through its 4 P and 4 H, Sc shares faces with 4 Sc, edges with 4 Sc and 4 Fe, and corners with 4 Sc and 8 Fe. Through its 4 P, Fe shares edges with 4 Sc and 4 Fe, and corners with 8 Sc and 4 Fe (Fe–P–Fe 96°).", "The formation energy is relative to hcp Sc (ferromagnetic in r²SCAN, unlike the real metal; the moments lower that metal by about 40 meV per Sc atom), ferromagnetic bcc Fe, black P (measured enthalpies usually start from red P or else from white P, which lies higher) and H₂ molecules.", "The magnetic order is undecided, since the lowest states are too close to rank with confidence.", "It has no gap, as the valence and conduction bands overlap, by at least 0.40 eV."]}, "run_times": {"relaxation_and_ground_state": ["The learned potential PET-OMat, first guess at the structure, which DFT may not use (8 atoms): 6 s on 4 vCPUs (AMD EPYC).", "r²SCAN single point, 28 runs: from 5 s (8 atoms, 392 k-points, light settings) to 23 s (16 atoms, 196 k-points, spin-polarised, light settings) on 4 vCPUs, summing to 5.8 min.", "r²SCAN single point, 10 runs (spin-polarised): from 8 s (16 atoms, 147 k-points, light settings) to 33 s (16 atoms, 192 k-points, light settings) on 16 vCPUs (Intel Xeon), summing to 2.5 min.", "r²SCAN relaxation, 10 runs (spin-polarised): from 5 s (8 atoms, 384 k-points, 2 steps) to 32 s (8 atoms, 384 k-points, 9 steps) on 16 vCPUs (Intel Xeon), summing to 2.9 min.", "r²SCAN single point with band energies, 4 runs (16 atoms, 484 k-points, spin-polarised): from 8 s (bands at 10 k-points) to 37 s (bands at 377 k-points) on 16 vCPUs (Intel Xeon), summing to 81 s.", "Together these used 2.2 vCPU-hours."]}}